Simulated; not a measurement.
{"formula": "KNaSiF6", "space_group": "Pnma", "property": "spin–orbit splittings at the band edges", "method": {"name": "r²SCAN with spin–orbit coupling", "program": "dft", "known_error": "In our tests on 11 semiconductors with no atom heavier than tellurium, r²SCAN's split-off energies were typically 5% under the measured ones (in Carrier and Wei, arXiv:cond-mat/0403409), while its gaps are usually too narrow, and its spin splittings have had only one test against measurement (Sakano et al., arXiv:1205.3005)."}, "notes": ["The bands, and so the gap, were made self-consistent with spin–orbit coupling, with no atom moved.", "The crystal has an inversion, which with time reversal keeps every level twofold, so no band's spins are split.", "The remaining notes are on the crystal's structure and ground state.", "The gap of a halide in r²SCAN is typically 25 to 35% too narrow, by our tests."], "values": {"r²SCAN_gap_without_the_coupling_eV": 8.25, "r²SCAN_gap_with_the_coupling_eV": 8.24, "valence_top_at": "Γ", "conduction_bottom_at": "Γ", "valence_spin_splitting_meV": 0, "valence_spin_splitting_coefficient_α_eV_Å": 0, "conduction_spin_splitting_meV": 0, "conduction_spin_splitting_coefficient_α_eV_Å": 0}, "structure": {"cell": {"a": 9.34, "b": 5.397, "c": 9.606}, "sites": [["K", "4c", 0.0216, 0.25, 0.1744], ["Na", "4c", 0.3754, 0.25, 0.9486], ["Si", "4c", 0.2298, 0.25, 0.5781], ["F", "4c", 0.1096, 0.25, 0.4424], ["F", "4c", 0.3479, 0.25, 0.7112], ["F", "8d", 0.1307, 0.0269, 0.654], ["F", "8d", 0.1754, 0.5273, -0.0056]], "relaxed_in": "r²SCAN", "starting_structure": "a measured one from the Crystallography Open Database"}, "ground_state": {"method": "r²SCAN", "program": "dft", "energy_above_hull_meV_per_atom": 6, "magnetic_order": "none"}, "notes_on_the_results": {"notes": ["Without the coupling, neither edge is a threefold level that lies clear of the other bands, so no split-off energy is given."]}, "run_times": {"this_property": ["r²SCAN+SOC single point with band energies (36 atoms, 24 k-points, with a search for the band edges over many further k-points): 38 s on 16 vCPUs (AMD EPYC)."]}}